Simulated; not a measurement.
{"formula": "Ge3As2P", "space_group": "C2/m", "property": "spin–orbit splittings at the band edges", "method": {"name": "r²SCAN with spin–orbit coupling", "program": "dft", "known_error": "In our tests on 11 semiconductors with no atom heavier than tellurium, r²SCAN's split-off energies were typically 5% under the measured ones (in Carrier and Wei, arXiv:cond-mat/0403409), while its gaps are usually too narrow, and its spin splittings have had only one test against measurement (Sakano et al., arXiv:1205.3005)."}, "notes": ["The bands, and so the gap, were made self-consistent with spin–orbit coupling, with no atom moved.", "The crystal has an inversion, which with time reversal keeps every level twofold, so no band's spins are split.", "Coordinates of k are in the reciprocal axes of the conventional cell."], "caution": "The crystal's structure or ground state is in some doubt; see the notes after the results.", "structure": {"cell": {"a": 15.849, "b": 3.729, "c": 9.532, "beta": 103.24}, "sites": [["Ge", "4i", 0.0681, 0, 0.0917], ["Ge", "4i", 0.2554, 0, 0.7089], ["Ge", "4i", 0.3701, 0, 0.5746], ["As", "4i", 0.0331, 0, 0.3329], ["As", "4i", 0.3419, 0, 0.9564], ["P", "4i", 0.339, 0, 0.3229]], "relaxed_in": "r²SCAN+rVV10", "starting_structure": "a calculated one from the Open Quantum Materials Database"}, "values": {"r²SCAN_gap_without_the_coupling_eV": 0.68, "r²SCAN_gap_with_the_coupling_eV": 0.67, "valence_top_at": "zone-boundary point k = (1, 0, −0.5)", "conduction_bottom_at": "near k = (0.99, 0.47, −0.5)", "valence_spin_splitting_meV": 0, "valence_spin_splitting_coefficient_α_eV_Å": 0, "conduction_spin_splitting_meV": 0, "conduction_spin_splitting_coefficient_α_eV_Å": 0}, "ground_state": {"method": "r²SCAN+rVV10", "program": "dft", "energy_above_hull_meV_per_atom": 1, "magnetic_order": "none"}, "notes_on_the_results": {"notes": ["Without the coupling, neither edge is a threefold level that lies clear of the other bands, so no split-off energy is given.", "The remaining notes are on the crystal's structure and ground state.", "At its size, the gap in r²SCAN+rVV10 is typically 20 to 40% too narrow, by our tests, and can be under half the real one."]}, "run_times": {"this_property": ["r²SCAN single point, 2 runs (12 atoms): 8 s (36 k-points) and 16 s (144 k-points) on 4 vCPUs (AMD EPYC).", "r²SCAN single point with band energies, 2 runs (12 atoms, 96 k-points): 10 s (bands at 39 k-points) and 12 s (bands at 139 k-points) on 16 vCPUs (AMD EPYC).", "r²SCAN single point with band energies (12 atoms, 96 k-points, bands at 20 k-points): 17 s on 4 vCPUs (AMD EPYC).", "r²SCAN+SOC single point with band energies (12 atoms, 60 k-points, with a search for the band edges over many further k-points): 16 s on 16 vCPUs (AMD EPYC).", "Together these used 13 vCPU-minutes."]}}